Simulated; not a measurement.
{"material": "amorphous SiO₂/largely crystalline HfO₂ with an oxide layer of 50% C and 50% Gd", "family": "dipole layers between amorphous silica and largely crystalline hafnia", "design": {"dopant": "Gd", "codopant": "C", "share": 50}, "added_cations_1e14_per_cm2": {"C": 3.63, "Gd": 3.63}, "method": "Learned potentials made this structure. NEP89 quenched the two films, and PET-MAD relaxed them, and then, with every mass set to 25 u, melted the middle of the stack at 5000 K, held it at 3200 K for 4.5 ps, cooled it to 1400 K in 9 ps and then to 100 K, and relaxed it. r²SCAN in VASP at 420 eV (PAW, Γ point, dipole correction) then relaxed it for up to 12 steps, towards 0.12 eV/Å. Atoms tagged 0 stayed where the potentials put them, and those tagged 2 moved as one body. A threshold shift is the vacuum step of a blank, which is the same stack with a layer of HfO₂, less this stack's. The learned potential is poor for open 4f shells, so it melted Y in place of Gd, and only the DFT relaxation tells the two apart. There Gd is trivalent, with its 4f electrons held in the core, so their levels are left out of the gap. In trials with C alone, no chain of bonds joined the silica to the hafnia in 12 of 16 cells. The shift of such a cell is that of two separate faces with the oxide between them, and not of a bonded gate stack. About half of the carbon was free CO₂. Our DFT code has no PAW file of Eu, Gd or Yb with 4f in the core, so VASP calculated these cells. The undoped ones are our DFT code's.", "check_against_measurements": "This method missed its check: for six elements, differences between mean shifts were 0.32 V off, where 0.25 was allowed and predicting no change gives 0.44. That supports a large change's direction, and not its size. The other quantities are unchecked. No measured shift was compared for C. Measured with Gd alone, in other stacks: about −0.35 V from a cap of unknown dose, though +0.11 V without the gate's silicon overlayer (Caraveo-Frescas et al., Applied Physics Letters, 2012).", "limits": "There is no silicon channel, gate metal or fixed charge, and the layer was put at the interface by hand. The potentials have no explicit long-range electrostatics. PET-MAD's energies favour large dipoles more than r²SCAN's do, so it probably exaggerates differences between layers. The slab's free faces can set its gap. The melt's height is fixed by an assumed volume for each oxide, which the added thickness mostly repeats.", "note": "This is one small glass. Its step scatters from glass to glass by 0.6 to 1.2 V, depending on the layer, so only the mean of many is a prediction. A state's shares are of its weight inside VASP's PAW spheres, and another division would give other shares.", "zero_of_the_shifts": "The blank only adds HfO₂ to HfO₂, which should shift nothing, yet its vacuum step lies 0.26 ± 0.05 V from that of the stack with no layer, for an unknown cause. So the zero of these shifts is unsure by about that much, and those from the blank were mostly more negative than the measured ones.", "threshold_shift_of_all_cells_V": {"mean": -0.53, "standard_error": 0.09, "cells": 125, "mean_from_the_stack_with_no_layer": -0.276}, "r2SCAN": {"vacuum_step_hafnia_less_silica_eV": -3.43, "slab_gap_eV": 2.361, "highest_filled_state_shares": {"Si": 0.01, "O": 0.93, "Hf": 0.0, "Gd": 0.06, "C": 0.0}, "lowest_empty_state_shares": {"Si": 0.0, "O": 0.15, "Hf": 0.85, "Gd": 0.0, "C": 0.0}, "threshold_shift_V": 2.057, "largest_force_left_eV_per_angstrom": 0.285, "dopants": {"C": {"effective_coordination_number": 2.68, "oxygen_bond_angstrom": 1.257, "share_of_its_oxygens_on_Si": 0.0, "share_of_its_oxygens_on_Hf": 0.36}, "Gd": {"effective_coordination_number": 5.37, "oxygen_bond_angstrom": 2.294, "share_of_its_oxygens_on_Si": 0.28, "share_of_its_oxygens_on_Hf": 0.52}}, "Si_O_Si_bridges": 46, "oxygens_on_one_Si": 5, "O_O_bonds": 0}, "structure_from_the_learned_potentials": {"cell_angstrom": [10.5, 10.5, 30.0], "elements": "Si Si Si O Si O Si O O O O Si Si Si Si O O Si O Si Si O O Si O Si O O Si O O Si O Si O Si Si O Si Si Si O O O O O O O O Si O O O O Si O O O O O O O O O O O O O O O O O O Hf Hf O O O O O O O O O Hf O O O O O O O O Hf O O O Hf O Hf O O Hf O Hf Hf Hf O O O Hf O O Hf Hf O O Hf O O Hf Hf O O O Hf Hf O O Hf Hf O Hf O O O O Hf Hf O O Hf O O Gd O Gd O O O O O O C O O Gd O Gd C C O O O C O", "tags": "1011110001110111010111011010011010000100011100000101010010010000010101112111121121112221222121112212112211222222221122221121211112112121121212211111111111111111111111", "positions_angstrom": [[2.592, 9.227, 12.838], [4.583, 10.281, 6.289], [5.778, 7.205, 11.445], [1.415, 2.494, 11.922], [10.355, 8.887, 12.123], [8.467, 4.106, 10.199], [7.96, 3.932, 8.675], [3.571, 0.845, 5.531], [2.392, 4.998, 7.793], [2.794, 0.312, 12.533], [5.865, 8.791, 11.886], [8.574, 6.552, 11.937], [2.43, 1.911, 6.048], [6.014, 10.361, 12.24], [5.226, 2.273, 10.663], [2.8, 0.972, 10.022], [4.439, 0.126, 7.892], [2.994, 6.653, 11.487], [9.932, 1.533, 7.548], [7.946, 3.684, 11.732], [8.897, 0.939, 11.56], [3.494, 8.903, 14.134], [4.771, 2.489, 9.07], [2.675, 1.614, 11.536], [6.578, 3.005, 10.969], [3.667, 1.329, 8.694], [6.697, 0.337, 16.46], [2.744, 3.464, 5.62], [8.448, 7.494, 6.846], [9.267, 7.814, 12.689], [7.553, 0.432, 12.34], [3.612, 7.319, 6.576], [4.505, 6.414, 12.038], [7.721, 10.218, 6.108], [0.664, 5.128, 5.928], [2.115, 6.365, 8.625], [6.062, 6.389, 8.315], [9.095, 2.464, 12.07], [2.249, 4.91, 6.168], [8.604, 1.15, 8.401], [9.87, 1.815, 5.944], [3.093, 6.355, 9.893], [0.114, 8.537, 10.539], [8.745, 6.787, 10.348], [9.361, 3.34, 5.606], [0.924, 1.578, 5.479], [7.606, 2.42, 8.216], [9.434, 7.773, 8.124], [8.337, 8.736, 5.806], [9.999, 7.388, 9.557], [4.711, 6.505, 7.455], [5.424, 0.658, 10.956], [7.852, 10.403, 7.72], [10.014, 10.461, 12.13], [9.651, 4.77, 6.35], [9.295, 4.494, 7.923], [0.641, 6.31, 9.252], [6.132, 10.405, 5.762], [3.072, 6.178, 5.52], [7.223, 3.736, 13.186], [4.128, 8.732, 5.99], [7.008, 7.414, 7.54], [8.808, 6.131, 6.016], [6.715, 4.896, 8.304], [2.352, 7.602, 7.586], [2.907, 8.297, 11.56], [8.712, 0.802, 5.364], [5.544, 0.321, 13.76], [2.51, 1.845, 7.675], [8.861, 0.831, 9.953], [7.008, 6.504, 12.219], [9.142, 5.078, 12.307], [8.673, 1.704, 24.562], [1.269, 6.961, 20.66], [6.661, 10.412, 20.594], [10.097, 1.208, 16.95], [10.2, 9.676, 16.101], [8.643, 3.455, 22.608], [2.427, 0.423, 15.887], [0.428, 1.682, 20.895], [0.988, 8.69, 24.636], [2.458, 8.552, 20.393], [0.05, 7.067, 19.064], [5.574, 5.181, 20.925], [4.798, 5.193, 23.092], [8.677, 8.697, 24.572], [8.64, 10.444, 22.616], [4.329, 1.877, 17.043], [5.917, 3.446, 22.796], [3.427, 1.697, 24.574], [8.646, 6.955, 22.606], [10.43, 5.232, 20.985], [0.673, 6.949, 22.807], [1.312, 3.617, 20.569], [3.978, 2.622, 11.65], [2.294, 8.462, 17.703], [3.429, 8.688, 24.562], [7.387, 6.946, 24.188], [7.634, 8.641, 20.903], [10.053, 5.201, 23.093], [5.586, 3.236, 19.023], [2.664, 0.293, 19.051], [7.382, 3.45, 24.188], [3.394, 6.926, 22.614], [6.296, 7.08, 20.522], [4.177, 10.276, 15.31], [10.053, 8.696, 23.105], [3.388, 10.45, 22.617], [3.388, 3.437, 22.608], [3.427, 5.184, 24.568], [10.054, 1.698, 23.1], [0.986, 1.699, 24.63], [0.984, 5.198, 24.626], [7.385, 10.448, 24.196], [3.989, 8.81, 18.72], [8.937, 0.702, 15.076], [0.665, 3.448, 22.81], [2.138, 10.444, 24.206], [6.238, 8.694, 24.62], [0.666, 10.446, 22.822], [6.67, 3.306, 20.679], [4.283, 1.643, 19.092], [6.232, 5.197, 24.618], [4.665, 9.2, 16.849], [8.674, 5.205, 24.559], [9.454, 5.266, 18.88], [1.353, 10.083, 17.266], [5.349, 10.4, 19.063], [0.145, 10.138, 19.053], [2.137, 6.94, 24.199], [9.068, 8.577, 19.488], [10.42, 8.73, 21.061], [4.796, 1.698, 23.098], [5.138, 8.712, 20.97], [6.234, 1.703, 24.621], [7.758, 1.621, 20.695], [4.964, 7.026, 18.967], [4.805, 8.692, 23.095], [1.375, 10.268, 20.618], [5.912, 10.447, 22.812], [5.198, 1.651, 21.009], [2.137, 3.444, 24.197], [5.919, 6.942, 22.797], [2.401, 5.442, 20.163], [0.593, 4.205, 12.842], [8.163, 3.899, 19.511], [7.225, 2.145, 14.453], [10.287, 4.229, 14.981], [5.875, 6.963, 9.837], [4.158, 4.108, 16.853], [9.515, 5.078, 16.899], [2.953, 3.014, 19.649], [1.87, 5.811, 12.25], [9.409, 4.209, 15.892], [1.063, 8.83, 13.177], [7.412, 8.66, 16.823], [4.161, 4.914, 18.931], [8.078, 10.256, 19.017], [9.333, 1.72, 19.084], [6.996, 9.727, 16.672], [4.621, 3.008, 16.41], [0.217, 3.585, 18.954], [7.961, 6.764, 19.276], [5.336, 2.906, 15.388], [9.7, 0.383, 15.998], [8.427, 3.415, 15.93]]}, "structure_after_r2SCAN": {"cell_angstrom": [10.5, 10.5, 30.0], "elements": "Si Si Si O Si O Si O O O O Si Si Si Si O O Si O Si Si O O Si O Si O O Si O O Si O Si O Si Si O Si Si Si O O O O O O O O Si O O O O Si O O O O O O O O O O O O O O O O O O Hf Hf O O O O O O O O O Hf O O O O O O O O Hf O O O Hf O Hf O O Hf O Hf Hf Hf O O O Hf O O Hf Hf O O Hf O O Hf Hf O O O Hf Hf O O Hf Hf O Hf O O O O Hf Hf O O Hf O O Gd O Gd O O O O O O C O O Gd O Gd C C O O O C O", "tags": "1011110001110111010111011010011010000100011100000101010010010000010101112111121121112221222121112212112211222222221122221121211112112121121212211111111111111111111111", "positions_angstrom": [[2.663, 9.127, 12.819], [4.583, 10.281, 6.289], [5.815, 7.13, 11.437], [1.408, 2.32, 11.901], [10.421, 8.837, 12.121], [8.446, 4.067, 10.212], [7.96, 3.932, 8.675], [3.571, 0.845, 5.531], [2.392, 4.998, 7.793], [2.901, 0.211, 12.539], [5.913, 8.722, 11.822], [8.618, 6.519, 11.938], [2.43, 1.911, 6.048], [6.106, 10.283, 12.12], [5.252, 2.241, 10.65], [2.838, 0.887, 10.018], [4.439, 0.126, 7.892], [3.036, 6.578, 11.469], [9.932, 1.533, 7.548], [7.968, 3.67, 11.752], [8.999, 0.881, 11.519], [3.609, 8.769, 14.082], [4.771, 2.489, 9.07], [2.716, 1.501, 11.531], [6.565, 2.988, 11.073], [3.667, 1.329, 8.694], [7.12, -0.024, 16.181], [2.744, 3.464, 5.62], [8.448, 7.494, 6.846], [9.312, 7.784, 12.694], [7.656, 0.312, 12.261], [3.612, 7.319, 6.576], [4.543, 6.35, 12.04], [7.721, 10.218, 6.108], [0.664, 5.128, 5.928], [2.115, 6.365, 8.625], [6.062, 6.389, 8.315], [9.094, 2.4, 12.095], [2.249, 4.91, 6.168], [8.604, 1.15, 8.401], [9.87, 1.815, 5.944], [3.105, 6.29, 9.884], [0.157, 8.484, 10.542], [8.758, 6.773, 10.352], [9.361, 3.34, 5.606], [0.924, 1.578, 5.479], [7.606, 2.42, 8.216], [9.434, 7.773, 8.124], [8.337, 8.736, 5.806], [10.007, 7.366, 9.543], [4.711, 6.505, 7.455], [5.52, 0.62, 10.873], [7.852, 10.403, 7.72], [10.124, 10.422, 12.094], [9.651, 4.77, 6.35], [9.295, 4.494, 7.923], [0.642, 6.284, 9.25], [6.132, 10.405, 5.762], [3.072, 6.178, 5.52], [7.334, 3.744, 13.253], [4.128, 8.732, 5.99], [7.008, 7.414, 7.54], [8.808, 6.131, 6.016], [6.715, 4.896, 8.304], [2.352, 7.602, 7.586], [2.939, 8.221, 11.527], [8.712, 0.802, 5.364], [5.667, 0.226, 13.65], [2.51, 1.845, 7.675], [8.923, 0.817, 9.931], [7.05, 6.45, 12.225], [9.204, 5.049, 12.291], [9.033, 1.545, 24.291], [1.54, 6.814, 20.367], [6.946, 10.254, 20.329], [10.475, 1.034, 16.689], [10.432, 9.476, 15.893], [9.003, 3.296, 22.337], [2.661, 0.302, 15.781], [0.698, 1.533, 20.632], [1.348, 8.531, 24.365], [2.718, 8.403, 20.211], [0.301, 6.912, 18.799], [5.871, 5.023, 20.677], [5.157, 5.034, 22.821], [9.036, 8.538, 24.301], [9.0, 10.285, 22.345], [4.727, 1.562, 16.786], [6.277, 3.287, 22.525], [3.787, 1.538, 24.303], [9.006, 6.796, 22.335], [10.729, 5.085, 20.737], [1.033, 6.79, 22.536], [1.583, 3.457, 20.278], [4.001, 2.518, 11.66], [2.562, 8.231, 17.535], [3.789, 8.529, 24.291], [7.747, 6.787, 23.917], [7.911, 8.49, 20.655], [10.413, 5.042, 22.822], [5.85, 3.069, 18.753], [2.949, 0.105, 18.826], [7.742, 3.291, 23.917], [3.754, 6.767, 22.343], [6.578, 6.921, 20.269], [4.398, 10.151, 15.165], [10.413, 8.537, 22.834], [3.748, 10.29, 22.346], [3.748, 3.278, 22.337], [3.787, 5.025, 24.297], [10.414, 1.539, 22.829], [1.346, 1.54, 24.359], [1.344, 5.039, 24.355], [7.744, 10.289, 23.925], [4.27, 8.654, 18.481], [9.299, 0.578, 14.803], [1.025, 3.289, 22.539], [2.498, 10.285, 23.934], [6.598, 8.535, 24.349], [1.026, 10.286, 22.551], [6.917, 3.145, 20.404], [4.554, 1.47, 18.834], [6.592, 5.038, 24.346], [4.93, 9.035, 16.665], [9.034, 5.046, 24.288], [9.701, 5.13, 18.67], [1.598, 9.834, 17.039], [5.619, 10.248, 18.846], [0.408, 9.944, 18.797], [2.496, 6.781, 23.928], [9.328, 8.418, 19.239], [10.689, 8.557, 20.802], [5.156, 1.539, 22.827], [5.441, 8.553, 20.735], [6.594, 1.544, 24.35], [8.01, 1.472, 20.421], [5.263, 6.884, 18.733], [5.165, 8.533, 22.824], [1.63, 10.115, 20.338], [6.272, 10.288, 22.54], [5.473, 1.497, 20.752], [2.497, 3.285, 23.926], [6.279, 6.783, 22.526], [2.656, 5.28, 19.884], [0.652, 4.094, 12.765], [8.434, 3.775, 19.324], [7.457, 1.969, 14.277], [10.186, 3.807, 14.863], [5.885, 6.922, 9.84], [4.236, 3.761, 16.646], [9.582, 4.876, 16.726], [3.217, 2.824, 19.402], [1.916, 5.755, 12.263], [9.428, 3.865, 15.867], [1.128, 8.771, 13.185], [7.753, 8.287, 16.708], [4.41, 4.766, 18.6], [8.345, 10.086, 18.773], [9.546, 1.627, 18.722], [7.402, 9.372, 16.46], [4.802, 2.735, 16.126], [0.491, 3.47, 18.682], [8.238, 6.594, 19.087], [5.412, 2.729, 15.037], [10.024, 0.226, 15.738], [8.515, 3.008, 16.139]]}, "run_times": ["melt and quench of 2 cells with the learned potential PET-MAD, 64 runs (166 atoms): 3,452 to 7,091 s each on 4 vCPUs (AMD EPYC).", "r²SCAN relaxation in VASP, 126 runs (166 atoms): 1,033 to 8,499 s each on 16 vCPUs (AMD EPYC, Intel Xeon).", "HSE06 single point in VASP, 4 runs (166 atoms): 1,476 to 3,916 s each on 16 vCPUs (AMD EPYC)."]}